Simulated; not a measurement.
{"formula": "CuI", "space_group": "F-43m", "property": "a structure, formation energy and energy above competing phases from up to four learned potentials", "method": {"name": "a look by learned potentials, starting from the crystal as relaxed in r²SCAN+rVV10", "program": "UPET 0.3.1; MACE 0.3.16; ASE 3.30", "run_in": "the learned potential PET-MAD", "as_run": ["Learned potentials relaxed the crystal again, with its symmetry kept, so the structure and all values here come from their relaxations and not from DFT's. They give no moments and no gap. This is PET-MAD's structure."], "in_general": "Up to four learned potentials, and not DFT, relax the crystal, its elements and its likeliest competing phases: PET-MAD 1.6 and PET-OMATPES, which learned r²SCAN, and PET-OMat and MACE-MPA-0, which learned PBE. The first that suits it gives the values. None has dispersion or tells magnetic orders apart. For nine in ten dense, nonmagnetic crystals, volume was within 1% of r²SCAN's, and energy above competing phases within 25 meV per atom. ASE relaxes each structure, and our own scripts compare their energies. A gas is taken as a solid, with a fixed correction to r²SCAN's gas in the potentials that learned that functional."}, "notes": ["potential | learned from | space group | volume (Å³ per atom) | formation energy (eV per atom) | height above the lowest mixture (meV per atom) | height above the formula's lowest other listed structure (meV per atom)", "Fixed settings of the potentials' relaxations of a crystal and its competing phases, unless a run says otherwise: BFGS moves the atoms and the cell together, in steps of up to 0.15 Å, until the forces are under 0.003 eV/Å or ten energies in a row lie within 0.04 meV per atom. It stops after 300 steps, or fewer in a cell of over 20 atoms, and has then settled only if its energy moved by under 2 meV per atom in the last fifth of those steps."], "structure": {"cell": {"a": 5.981}, "sites": [["Cu", "4a", 0, 0, 0], ["I", "4c", 0.25, 0.25, 0.25]], "relaxed_in": "r²SCAN+rVV10", "starting_structure": "a measured one from the Crystallography Open Database"}, "values": {"volume_in_a_learned_potential_at_its_own_relaxed_structure_in_Å³_per_atom": 27.14, "formation_energy_in_a_learned_potential_at_its_own_relaxed_structures_in_eV_per_atom": -0.192, "energy_above_competing_phases_in_a_learned_potential_at_its_own_relaxed_structures_in_meV_per_atom": 27}, "notes_on_the_results": {"notes": ["Learned potentials relaxed the crystal again, with its symmetry kept, so the structure and all values here come from their relaxations and not from DFT's. They give no moments and no gap. This is PET-MAD's structure.", "Relaxed CuI: space group F-43m, 2 atoms in the primitive cell, 27.14 Å³ per atom, 5.83 g/cm³", "{\"group\": \"F-43m\", \"cell\": {\"a\": 6.01}, \"sites\": [[\"Cu\", \"4a\", 0, 0, 0], [\"I\", \"4c\", 0.25, 0.25, 0.25]]}", "Neighbours: Cu has 4 I at 2.60 Å [CuI₄ tetrahedron]. I has 4 Cu at 2.60 Å.", "PET-MAD | r²SCAN | F-43m | 27.14 | −0.192 | 27 | 14", "PET-OMATPES | r²SCAN | F-43m | 27.22 | −0.208 | 19 | 10", "PET-OMat | PBE | F-43m | 27.85 | −0.146 | 24 | 20", "MACE-MPA-0 | PBE | F-43m | 28.16 | −0.152 | 21 | 18", "Each potential's energies are on its own scale. It relaxed the elements too, and the listed phases that were likeliest to compete: 6 compounds of other formulas and 4 other structures of this formula. In PET-MAD the energy above these competing phases is 27 meV per atom, which is the height above the mixture.", "In PET-MAD and PET-OMATPES, the lowest mixture is 92% Cu₅I₆ (from OQMD, space group C2) and 8% elemental Cu (space group Fm-3m), by atoms. In PET-OMat and MACE-MPA-0, it is 90% Cu₄I₅ (from OQMD, space group I-4) and 10% elemental Cu (space group Fm-3m), by atoms. In each potential, the formula's lowest other listed structure is CuI (from Alexandria, space group I4/m).", "Relaxing the crystal took 2 steps in PET-MAD, 2 steps in PET-OMATPES (from PET-MAD's result), 3 steps in PET-OMat and 3 steps in MACE-MPA-0."]}, "run_times": {"this_calculation": ["The learned potentials MACE-MPA-0, PET-MAD, PET-OMat and PET-OMATPES, relaxation in each, 14 runs: from 14 s (2 atoms) to 47 s (28 atoms) on 4 vCPUs, summing to 5.8 min."]}}